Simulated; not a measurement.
{"formula": "Na3LiU2Te6", "space_group": "C2/m", "property": "Bader charges", "method": {"name": "r²SCAN+rVV10, with Bader's analysis of the density", "program": "our DFT code", "known_error": "In our tests on over 100 crystals, our DFT code's and VASP's mean charges of an element differed by 0.01 e in the median, and by about 0.3 e at most, in perchlorates, where our DFT code's match a calculation with all the electrons."}, "notes": ["A Bader charge is not an oxidation state: in a salt it's usually smaller, and in an alloy it also counts how the atoms share the space.", "Our own script averages the atoms' charges, and gives any maximum of the density on a bond between two like atoms of a non-metal or metalloid to those atoms.", "The values leave out spin–orbit coupling.", "The remaining notes are on the crystal's structure and ground state.", "A partly filled 5f shell has several states in r²SCAN, and a calculation can end in one that is up to 0.1 eV per atom above the lowest, with another gap and another ranking of the magnetic orders.", "The ground state's moments on uranium are the spins alone, without the orbital moments that spin–orbit coupling brings. The real moments on uranium, and their order, may be quite different, or they may vanish.", "r²SCAN+rVV10 can choose the wrong magnetic order, or give one to a crystal that really has none."], "caution": "The crystal's structure or ground state is in some doubt; see the notes after the results.", "structure": {"cell": {"a": 7.616, "b": 13.259, "c": 7.798, "beta": 109.08}, "sites": [["Na", "2a", 0, 0, 0], ["Na", "4g", 0, 0.3342, 0], ["Li", "2d", 0, 0.5, 0.5], ["U", "4h", 0, 0.1668, 0.5], ["Te", "4i", 0.2399, 0, 0.7363], ["Te", "8j", 0.2468, 0.3314, 0.7325]], "relaxed_in": "r²SCAN+rVV10", "starting_structure": "a calculated one from the Alexandria database"}, "values": {"mean_charges_e": {"Na": 0.85, "Li": 0.91, "U": 1.77, "Te": -1.17}, "mean_basin_volumes_Å3": {"Na": 10.1, "Li": 4.5, "U": 22.7, "Te": 48.7}}, "ground_state": {"method": "r²SCAN+rVV10", "program": "our DFT code", "energy_above_hull_meV_per_atom": 11, "magnetic_order": "antiferromagnetic"}, "notes_on_the_results": {"notes": ["The remaining notes are on the crystal's structure and ground state.", "The ground state's band edges weren't searched for again with spin–orbit coupling, so its gap with that may be too wide.", "In r²SCAN+rVV10, a gap as narrow as this crystal's is often half the real one, or less."]}, "run_times": {"this_property": ["Our DFT code, r²SCAN+rVV10 single point with Bader charges (24 atoms, 60 k-points, spin-polarised): 1.9 min on 16 vCPUs (Intel Xeon)."]}}